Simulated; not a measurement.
{"step": "Mo(N(CH3)2)4* → Mo(CH3NCH2)(N(CH3)2)3* + H*", "face": "Mo(111)", "about": "Part of a network of reactions for the thermal atomic layer deposition of Mo on itself. The slab was cut from the crystal at rev-vdW-DF2's lattice (a = 3.149 Å), and is 9.7 Å thick, with its lowest 50% of atoms held. In rev-vdW-DF2 its surface energy is 8% above that of the lowest face that was tried, (110). In rev-vdW-DF2's tests of this slab with Cl, CO and an adatom, a finer k-mesh than the energies' moved an energy of adsorption by up to 0.03 eV (1.5%), a wider cell (where the site was the same) by 0.010 eV (0.6%), and more held layers by 0.06 eV (3.7%), where the percentages are of those energies' mean size.", "method": "Plane-wave PAW DFT in our DFT code. rev-vdW-DF2 made the structures and vibrations, from starts that learned potentials proposed, and r²SCAN+rVV10, optB88-vdW and RPBE are single points on those structures. optB88-vdW is close kin to rev-vdW-DF2, so their agreement shows little, and RPBE has no dispersion, so it binds large fragments too weakly. A star marks what is adsorbed. Each fragment is alone in its cell on a clean face, where a film that grows is crowded and rough. Energies are electronic, with no zero-point energy unless they say so. The slab is Mo108, with its lowest 54 atoms held, in a cell of 1.55 nm² by 27.5 Å, with a dipole correction. Its k-mesh is 2×2 shifted for structures and 2×2 shifted for energies, which are extrapolated from a Gaussian smearing of 0.2 eV. Each energy had a search for lower electronic states. rev-vdW-DF2's also tested for a magnet, and the other methods have spin only where it found one. Wavenumbers are with the slab held still, so by the reduced mass the stretch of a bond to one of its atoms is too low, by up to about half where that atom is much the lighter. Reactants and products are each at their lowest found, and apart, from runs that aren't among those timed here. For a metal complex that any cycle doses, a whole silane, H2, O2, O3 and N2O, that is only among the forms in which it lands from the gas. Free molecules and solids were relaxed in rev-vdW-DF2 too, in cells and meshes of their own, and each method has one cutoff for them and the slab. Atoms count as bonded within 1.22 times the sum of their covalent radii plus 0.1 Å, and hollows of different stacking aren't told apart.", "search": "The learned potential PET-MAD began 18 scans and 40 guesses with the bonds half made, and refined the lowest, which it also tried at 24 other places. Another learned potential climbed from 32 copies of the lowest tops. DFT tried 4 of the lowest paths, and a lower one may exist. Moves between sites and conformers are taken to be faster than the step. One calculator jumped between all these structures, which is the likely cause of any warning on its trajectory's energy.", "known_errors": ["Against 15 barriers of small molecules on Ru, Rh, Ir and NiAl, derived from measurements (three are those of functionals that match molecular beams, one of them RPBE), the mean absolute error was 0.41 eV (46% of the mean size) in rev-vdW-DF2, 0.50 (55%) in r²SCAN+rVV10, 0.35 (39%) in optB88-vdW and 0.16 (18%) in RPBE. On average rev-vdW-DF2 put the 7 from the gas 0.56 eV (77%) too low, the 5 splittings on the surface 0.29 eV (31%) too low and the 3 recombinations 0.28 eV (22%) too high. In rev-vdW-DF2, 29 differences between them of over 0.2 eV (0.87 on average) were 58% off, and 86% had the right sign. So rev-vdW-DF2 missed our pass mark (0.2 eV and 25%, with differences under 50% off and 85% right in sign). RPBE met it. Trends between faces are barely tested. No measured case had a halogen, a precursor or a large ligand, or was on Mo or a silicide.", "In all 26 whole reactions that were checked against tabulated enthalpies (of metal halides, carbonyls and RuO₄), all four methods put the way from the gaseous precursor to the film too far uphill, by a mean 1.6 to 1.9 eV a molecule (47% to 57% of the mean size). Their spread doesn't show this error, and how it's shared among the steps is unknown.", "A random 162 steps were searched again on PET-MAD alone, about three times as hard and from another seed. In rev-vdW-DF2 its top was over 0.1 eV lower (about 14% of a typical barrier) in 24, and that much higher in 11. Only 10 of the lower ones were converged saddles that lead to the products, and those were at most 0.5 eV lower.", "As a test of the program alone, VASP made r²SCAN+rVV10 single points on the same structures for 1099 steps of smaller fragments without spin. Its barriers differed from our DFT code's by a mean 0.004 eV (0.6% of their mean size), and by at most 0.03."], "outcome": "The top is a saddle that was converged on DFT's forces, with a negative curvature along its mode. DFT relaxations from its two sides gave the structures before and after it. Those could stop at 0.05 eV/Å, so either may be a shelf and no true minimum.", "top_above_the_reactants_eV": {"rev-vdW-DF2": 0.31, "r²SCAN+rVV10": 0.33, "optB88-vdW": 0.33, "RPBE": 0.28, "range": "0.05 eV, 16% of their mean size (0.02 eV without RPBE)"}, "top_above_the_free_molecule_eV": {"rev-vdW-DF2": -3.27, "r²SCAN+rVV10": -3.67, "optB88-vdW": -3.25, "RPBE": -0.13, "range": "3.54 eV, 137% of their mean size (0.42 eV without RPBE)", "signs": "agree"}, "reaction_energy_eV": {"rev-vdW-DF2": -1.06, "r²SCAN+rVV10": -1.22, "optB88-vdW": -0.95, "RPBE": -0.78, "range": "0.44 eV, 44% of their mean size (0.27 eV without RPBE)", "signs": "agree"}, "rates": {"about": "By transition-state theory, at kT/h over the highest in free energy of the top and the two sides, with no tunnelling, diffusion or count of equivalent paths. Where two fragments meet, a constant is per site, and is to be multiplied by both coverages. The adsorbate's atoms vibrate harmonically on a rigid slab, with imaginary modes and those under 50 cm⁻¹ raised to that, which understates the entropy of what is loosely bound.", "°C": [200, 300, 400], "forward": {"rev-vdW-DF2_zero_point_change_to_the_top_eV": -0.22, "rev-vdW-DF2_prefactor_over_the_top_at_300_°C_per_s": "2.1e+12", "log10_rate_constant_per_s": {"rev-vdW-DF2": [11.3, 11.5, 11.7], "r²SCAN+rVV10": [11.1, 11.4, 11.5], "optB88-vdW": [11.2, 11.4, 11.6], "RPBE": [11.7, 11.8, 11.9], "range": [0.6, 0.4, 0.4], "range_without_RPBE": [0.2, 0.1, 0.2]}}, "backward": {"rev-vdW-DF2_zero_point_change_to_the_top_eV": -0.05, "rev-vdW-DF2_prefactor_over_the_top_at_300_°C_per_s": "2.2e+13", "log10_rate_constant_per_s": {"rev-vdW-DF2": [-0.8, 1.7, 3.5], "r²SCAN+rVV10": [-2.8, 0.1, 2.1], "optB88-vdW": [0.2, 2.6, 4.2], "RPBE": [2.6, 4.5, 5.8], "range": [5.4, 4.4, 3.7], "range_without_RPBE": [3.0, 2.5, 2.1]}}, "from_the_gas": {"about": "Of an ideal gas that is trapped at every collision, and then either leaves or takes this step, on 15 sites a nm².", "collisions_per_site_and_s_at_10_Pa": [4900.0, 4400.0, 4100.0], "log10_chance_per_collision": {"rev-vdW-DF2": [0.0, 0.0, 0.0], "r²SCAN+rVV10": [0.0, 0.0, 0.0], "optB88-vdW": [0.0, 0.0, 0.0], "RPBE": [-6.1, -6.5, -6.8], "range": [6.1, 6.5, 6.8], "range_without_RPBE": [0.0, 0.0, 0.0]}}}, "in_rev-vdW-DF2": {"apart": {"Mo(N(CH3)2)4*": "Mo to 5 Mo; N to 1 Mo (×3); C to 1 Mo; H to 1 Mo", "Mo(CH3NCH2)(N(CH3)2)3*": "Mo to 7 Mo; C to 2 Mo; H to 1 Mo; N to 1 Mo (×3); C to 1 Mo (×2)", "H*": "H to 2 Mo"}, "along_the_path": {"before": {"eV_against_the_top_on_the_structures_mesh": -0.29, "parting_C34–H37_Å": 1.15, "bonded": "Mo to 3 Mo; N to 1 Mo (×2); C to 1 Mo; H to 1 Mo (×2)"}, "top": {"eV_against_the_top_on_the_structures_mesh": 0.0, "parting_C34–H37_Å": 1.52, "bonded": "Mo to 3 Mo; C to 1 Mo (×2); H to 1 Mo (×3); N to 1 Mo (×2); H to 2 Mo"}, "after": {"eV_against_the_top_on_the_structures_mesh": -0.4, "parting_C34–H37_Å": 2.71, "bonded": "Mo to 3 Mo; C to 1 Mo (×2); H to 1 Mo (×3); N to 1 Mo (×2); H to 2 Mo"}}, "at_the_top": {"bonds_to_the_slab_Å": {"Mo1–Mo(s)": [2.75, 2.84, 2.88], "C7–Mo(s)": [2.58], "H9–Mo(s)": [2.15], "H10–Mo(s)": [2.15], "N15–Mo(s)": [2.1], "N24–Mo(s)": [2.1], "C34–Mo(s)": [2.24], "H36–Mo(s)": [1.99], "H37–Mo(s)": [1.84, 2.15]}, "own_bonds_Å": {"Mo1–N6": 2.02, "C2–N6": 1.45, "N6–C7": 1.42, "C7–H10": 1.15, "Mo1–N15": 2.31, "C11–N15": 1.48, "N15–C16": 1.47, "Mo1–N24": 2.31, "C20–N24": 1.48, "N24–C25": 1.47, "Mo1–N33": 2.04, "C29–N33": 1.46, "N33–C34": 1.38, "C34–H36": 1.18}, "bader_charge_e": -0.99, "bader_charges_e": {"Mo1": 1.19, "C2": 0.34, "N6": -1.06, "C7": 0.32, "C11": 0.3, "N15": -1.09, "C16": 0.31, "C20": 0.3, "N24": -1.09, "C25": 0.31, "C29": 0.32, "N33": -1.08, "C34": 0.22}, "work_function_eV": {"clean": 4.27, "with_it": 3.24}, "d_band_centre_of_the_bonded_atoms_when_clean_eV": -0.13, "largest_move_of_a_slab_atom_Å": 0.16, "wavenumbers_cm-1": "843i 49 51 59 76 119 126 137 142 147 161 166 181 192 197 206 224 233 241 252 256 261 267 279 292 301 309 315 322 330 338 370 415 424 489 493 498 513 549 554 774 890 894 912 934 1000 1002 1018 1050 1059 1060 1066 1072 1094 1097 1107 1109 1112 1119 1142 1186 1187 1188 1200 1295 1341 1367 1369 1374 1383 1391 1393 1396 1401 1408 1412 1417 1423 1426 1429 1433 1434 1440 1444 1447 1453 1484 1554 2042 2426 2522 2849 2856 2862 2869 2875 2901 2907 2911 2915 2917 2925 2926 2926 2951 2974 3011 3016 3018 3021 3033", "structure_Å": "Mo1 0.00 0.00 1.96; C2 1.48 -0.60 4.48; H3 0.98 0.35 4.74; H4 2.49 -0.56 4.90; H5 0.93 -1.42 5.00; N6 1.51 -0.79 3.04; C7 2.63 -1.53 2.56; H8 3.24 -1.95 3.38; H9 2.33 -2.42 1.93; H10 3.36 -0.86 1.97; C11 2.49 1.94 2.74; H12 2.53 1.69 3.81; H13 2.98 2.93 2.61; H14 3.07 1.20 2.17; N15 1.10 2.01 2.25; C16 0.43 3.07 3.01; H17 -0.61 3.21 2.67; H18 0.42 2.83 4.09; H19 0.96 4.03 2.88; C20 -2.40 -2.05 2.92; H21 -3.06 -1.24 2.58; H22 -2.27 -1.99 4.02; H23 -2.91 -3.01 2.70; N24 -1.10 -2.01 2.23; C25 -0.30 -3.13 2.75; H26 -0.88 -4.07 2.67; H27 -0.04 -2.98 3.81; H28 0.62 -3.27 2.16; C29 -1.80 0.75 4.15; H30 -1.15 -0.06 4.52; H31 -1.52 1.68 4.67; H32 -2.84 0.49 4.44; N33 -1.68 0.89 2.70; C34 -2.70 1.60 2.12; H35 -3.50 1.91 2.81; H36 -2.26 2.54 1.54; H37 -3.26 0.58 1.14; Mo(s) 0.87 -0.46 -0.61; Mo(s) -1.29 -1.76 0.15; Mo(s) 0.91 2.05 0.16; Mo(s) 3.19 -1.81 0.05; Mo(s) -3.53 2.07 0.08; Mo(s) -3.50 -0.50 -0.70"}}, "notes": ["Whatever has over nine atoms other than H is in a wider cell than the rest. Each energy is taken against its own cell's clean slab."], "run_times": ["a search for a fragment's poses with the learned potential PET-MAD (145 atoms): 3,630 s on 16 vCPUs (AMD EPYC).", "a search for a step's saddles with the learned potential PET-MAD (145 atoms): 1,800 s on 16 vCPUs (Intel Xeon).", "rev-vdW-DF2 search for a saddle and its ends in our DFT code, with the learned potential PET-MAD choosing the steps, 2 runs (145 atoms): 1,214 to 7,023 s each on 16 vCPUs (AMD EPYC).", "rev-vdW-DF2 relaxation of a slab in our DFT code (108 atoms): 110 s on 16 vCPUs (AMD EPYC).", "rev-vdW-DF2 single point on a slab in our DFT code, with a search for lower electronic states, 3 runs (108 to 145 atoms): 54 to 803 s each on 16 vCPUs (AMD EPYC).", "r²SCAN+rVV10 single point on a slab in our DFT code, with a search for lower electronic states, 2 runs (108 to 145 atoms): 330 to 1,247 s each on 16 vCPUs (Intel Xeon).", "optB88-vdW single point on a slab in our DFT code, with a search for lower electronic states, 2 runs (108 to 145 atoms): 64 to 103 s each on 16 vCPUs (AMD EPYC, Intel Xeon).", "RPBE single point on a slab in our DFT code, with a search for lower electronic states, 2 runs (108 to 145 atoms): 70 to 92 s each on 16 vCPUs (AMD EPYC).", "searches for saddles and their ends with a learned potential, and not DFT (145 atoms): 26 s on one shared H100.", "rev-vdW-DF2 force constants of an adsorbate by finite differences in our DFT code, 7 runs (145 atoms): 1,079 to 4,878 s each on 16 vCPUs (AMD EPYC, Intel Xeon)."]}